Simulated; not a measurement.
{"formula": "Ca4PrO(BO3)3", "space_group": "Cm", "property": "the electronic and static permittivities, Born charges and optical vibrations at Γ", "method": {"name": "the dielectric response, starting from the crystal as relaxed in LDA", "program": "our DFT code", "run_in": "LDA", "as_run": ["Our DFT code calculated the response to a field and the vibrations at Γ by perturbation theory in LDA, for the relaxed crystal."], "by_quantity": ["birefringence: LDA, of the electrons alone, at long wavelengths; in size", "refractive index: LDA, of the electrons alone, at long wavelengths"], "in_general": "Perturbation theory gives the electronic permittivity and, except in most magnets, the Born charges. Where it can't take the ground state's functional, another stands in. Harmonic vibrations give the ions' part. Against measurements, r²SCAN's electronic permittivity was typically 5% off (HSE06's 2%), at worst 31% high or 66% low, and the top frequency 3%. Across 120 crystals, r²SCAN's static permittivity was typically 4% off below 20, and 21% above. Our DFT code gives the electrons' response and force constants. A repeat uses VASP. Our own scripts take slopes where runs give only forces or Berry phases, impose symmetry and sum rules, find the modes, and apply Gonze and Lee's formulas.", "caveats": ["Our PAW files hold the 4f electrons of Pr in the core, as those of a trivalent ion, so its 4f moments and levels are left out unless a method treats that shell by name."]}, "notes": ["Our DFT code calculated the response to a field and the vibrations at Γ by perturbation theory in LDA, for the relaxed crystal."], "caution": "Some of these results are doubtful; see the notes after them.", "structure": {"cell": {"a": 8.02, "b": 15.725, "c": 3.554, "beta": 101.26}, "sites": [["Ca", "4b", 0, 0.1139, 0], ["Ca", "4b", 0.1287, 0.3181, 0.3378], ["Pr", "2a", 0.3541, 0, 0.6642], ["B", "2a", 0.7402, 0, 0.3751], ["B", "4b", 0.3133, 0.195, 0.7593], ["O", "2a", 0.1719, 0, 0.0823], ["O", "2a", 0.566, 0, 0.2728], ["O", "4b", 0.1587, 0.8316, 0.5567], ["O", "4b", 0.3262, 0.4241, 0.4259], ["O", "4b", 0.3236, 0.2704, 0.9534], ["O", "4b", 0.4567, 0.1463, 0.762]], "relaxed_in": "LDA", "starting_structure": "a measured one from the Crystallography Open Database"}, "values": {"electronic_permittivity": 3.32, "static_permittivity": null, "refractive_index": 1.823, "birefringence": 0.039, "lowest_optical_vibration_at_Γ_in_cm⁻¹": -40, "highest_vibration_at_Γ_without_the_longitudinal_shift_in_cm⁻¹": 1354, "highest_vibration_at_Γ_with_the_longitudinal_shift_in_cm⁻¹": 1368}, "notes_on_the_results": {"notes": ["Electronic permittivity ε∞, with the ions held: 3.35 along b, and from 3.24 to 3.38 in the plane of a and c, with a mean of 3.32. Well below the gap and above the vibrations, the mean gives a refractive index of 1.823, and the birefringence is 0.039.", "Born charges in e, as means over directions, with their range over an element's sites: Ca +2.41 to +2.47, Pr +3.86, B +1.94 to +2.12, O −2.42 to −1.87.", "The static permittivity is too unsure to count as a result. A vibration at Γ is imaginary, at 40i cm⁻¹, so in LDA the crystal would distort, unless zero-point motion or heat holds it. The ions' response holds only at a minimum. Moving the atoms along the vibration at 40i cm⁻¹ would lower the space group to P1. From the electrons and the real vibrations alone, the static permittivity would be 14.7 along b, and from 8.73 to 10.8 in the plane of a and c, with a mean of 11.4.", "Optical vibrations at Γ, without the longitudinal shift, run from 40i to 1354 cm⁻¹, and number 51. The lowest one's kinetic energy is 52% O, 24% Pr and 24% Ca, and the highest one's 70% B and 29% O. With the field that a long polar wave brings, the highest frequency in any direction is 1368 cm⁻¹.", "By site, the lowest vibration's kinetic energy is 24% Pr, 21% O3, 16% Ca2 and 15% O5."], "on_the_method": {"caveats": ["The static permittivity is too unsure to count as a result. A vibration at Γ is imaginary, at 40i cm⁻¹, so in LDA the crystal would distort, unless zero-point motion or heat holds it."]}}, "run_times": {"this_calculation": ["Our DFT code, LDA DFPT Γ-point phonons, permittivity and Born charges with their ground state (18 atoms, 48 k-points): 2.7 min on 16 vCPUs (AMD EPYC)."]}}